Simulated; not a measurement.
{"material": "amorphous Si₅₉B₃₂Al₉ oxynitride with 6% N", "nominal_atomic_percent": {"Al": 3.28, "B": 11.67, "N": 3.81, "O": 59.73, "Si": 21.51}, "how_its_cells_were_made": "The learned potential PET-MAD-S 1.6 cooled 6 melts of about 99 atoms (starting temperature 4100 to 4500 K) at 110 to 120 K/ps, with its pressure corrected to DFT's, to 45% of their starting temperature, and then to 300 K in a few ps. VASP, in r²SCAN+rVV10 without spin, then relaxed each glass's atoms and volume at 0 K. Springs kept the hot anions from pairing. So fast a quench leaves more disorder than a real glass has, and the composition may really crystallise or unmix.", "caution": "Some of these results are doubtful; see the notes after them.", "cell": "Number 2 of 6. One cell's values scatter about the glass's.", "atoms_in_the_cell": {"Al": 3, "B": 12, "N": 3, "O": 60, "Si": 21}, "structure": {"method": "A learned potential's quench, last relaxed in r²SCAN+rVV10 by our DFT code.", "cubic_cell_side_angstrom": 11.218, "positions_angstrom": {"Al": [[5.74, 9.4, 9.33], [3.04, 8.81, 0.06], [7.78, 0.62, 8.61]], "B": [[0.59, 8.18, 3.06], [4.77, 4.75, 4.46], [4.33, 7.02, 3.63], [1.46, 0.96, 7.71], [3.15, 5.67, 7.95], [6.05, 3.54, 6.42], [5.09, 6.98, 8.57], [3.44, 9.22, 2.97], [7.73, 5.36, 0.86], [1.83, 2.14, 5.4], [8.9, 10.25, 6.7], [10.67, 1.02, 9.22]], "N": [[0.93, 7.33, 2.18], [4.1, 9.69, 9.97], [4.84, 4.15, 3.14]], "O": [[1.79, 10.15, 10.81], [2.27, 0.07, 8.38], [5.1, 3.65, 9.99], [7.94, 6.55, 0.27], [9.19, 9.72, 7.85], [3.77, 8.23, 3.88], [8.74, 2.77, 3.0], [0.12, 3.86, 6.88], [9.25, 9.85, 5.45], [9.1, 3.45, 8.03], [5.86, 8.06, 8.33], [1.8, 2.96, 0.05], [8.62, 7.92, 9.45], [4.07, 1.5, 3.62], [6.79, 2.46, 5.96], [7.69, 3.69, 10.02], [6.47, 1.67, 8.83], [1.93, 3.49, 5.13], [7.84, 0.74, 4.26], [0.73, 5.25, 0.34], [9.5, 5.57, 9.55], [4.13, 6.58, 7.68], [10.52, 3.35, 10.29], [8.54, 9.66, 0.09], [8.09, 0.28, 6.79], [10.81, 10.37, 1.19], [9.44, 7.32, 4.61], [8.83, 4.54, 1.03], [0.13, 1.16, 8.03], [4.35, 6.06, 4.61], [2.26, 5.43, 6.96], [0.18, 0.84, 10.39], [10.96, 3.23, 1.67], [6.52, 4.94, 1.28], [9.43, 2.31, 5.76], [6.37, 1.88, 2.41], [2.03, 7.45, 10.96], [2.21, 0.97, 1.77], [0.42, 5.77, 5.13], [9.31, 0.95, 9.27], [4.19, 2.53, 1.21], [0.12, 8.98, 3.99], [3.59, 9.13, 1.64], [3.98, 5.18, 0.57], [8.51, 0.43, 1.75], [10.52, 7.34, 0.03], [1.61, 1.26, 4.38], [6.22, 4.0, 7.69], [2.9, 10.34, 3.57], [7.28, 10.27, 9.29], [5.23, 6.31, 9.78], [9.22, 4.96, 5.81], [3.04, 5.04, 9.17], [3.34, 1.05, 10.52], [9.01, 9.3, 2.82], [4.91, 6.75, 2.41], [5.12, 4.1, 5.61], [1.99, 1.66, 6.67], [10.56, 9.72, 9.82], [9.91, 5.1, 3.29]], "Si": [[0.78, 6.85, 0.56], [9.69, 8.87, 4.23], [8.03, 1.51, 5.65], [2.68, 0.68, 3.31], [2.95, 10.91, 9.79], [4.9, 2.5, 2.66], [1.24, 4.67, 6.02], [0.18, 10.53, 10.92], [2.86, 1.89, 0.59], [7.86, 1.45, 2.8], [8.92, 9.49, 9.6], [9.23, 4.0, 9.55], [0.39, 3.7, 0.25], [6.39, 3.24, 9.13], [9.78, 3.66, 6.61], [10.06, 5.82, 4.71], [9.62, 3.9, 2.28], [4.3, 5.03, 10.21], [9.19, 6.85, 10.48], [5.03, 5.26, 1.81], [9.19, 10.2, 1.45]]}}, "density": {"method": "The volume that VASP's r²SCAN+rVV10 gave after the learned potential's quench.", "known_error": "It was 4% from the measured density (root mean square) in 45 oxide glasses and dense films.", "g_per_cm3": 2.12}, "thermal_conductivity": {"method": "Calculated by the harmonic theory of Allen and Feldman, in r²SCAN+rVV10 without spin, by our plane-wave PAW DFT code. That relaxed the cell's atoms again at its volume, to 0.003 eV/Å, and found its force constants by perturbation theory, at 500 eV and Γ. They were interpolated to 4×4×4 wavevectors, with the long-ranged forces of the Born charges. A mode's diffusivity sums its couplings to the others by the heat flux, and we gave that sum's delta function a Gaussian's standard deviation of 1.7 meV, which is four spacings of the lower half of the modes. The modes have Bose–Einstein statistics, and the structure is frozen at every temperature. Anharmonicity, the long free paths of sound waves, any electrons' heat and a film's interfaces are left out.", "known_error": "It usually reads low, and it failed its check on films. For about 55 bulk oxide glasses at room temperature, it gave a median 0.8 of the measured value, and 0.65 to 1.1 for eight in ten. About a quarter of those were measured as diffusivities, which we multiplied by our own heat capacities. For 19 oxide and nitride films the median was 0.8 too, but that range was 0.5 to 1.6, and it predicted the changes between one laboratory's films no better than assuming none. In–Zn and In–Ga–Zn oxides read 0.45 to 0.75, and no oxide of Hf or Zr could be checked. Other temperatures are nearly unchecked, and the cold values can be much lower still, as Si₃N₄'s was at 100 K.", "at_300_k_w_per_m_k": 0.77, "along_x_y_and_z_at_300_k_w_per_m_k": [0.641, 0.875, 0.794], "by_temperature_w_per_m_k": {"100 K": 0.371, "150 K": 0.52, "200 K": 0.628, "250 K": 0.708, "300 K": 0.77, "400 K": 0.858, "500 K": 0.915, "600 K": 0.954}}, "dielectric_response": {"method": "Perturbation theory in r²SCAN+rVV10 by our DFT code, on a shifted 2×2×2 mesh, with the ions' part from the harmonic modes at Γ. One soft mode can dominate that part in a cell.", "known_error": "These weren't themselves checked against measurements. In 356 oxide cells both constants were a median 2% above those of a method in VASP, whose static constant erred by about 25% against measured oxides. That one was 1.6 to 1.8 times too high for five of nine films with much La or Zr, and only 0.4 to 0.6 of the four highest measured constants, those of Nb₂O₅, SrTa₂O₆, LaLuO₃ and a bismuth borate.", "electronic_dielectric_constant": 2.21, "static_dielectric_constant": 3.95, "mean_born_charges_e": {"Al": 2.56, "B": 2.21, "N": -1.77, "O": -1.61, "Si": 3.24}}, "notes_on_the_results": {"caution": ["In this cell, as last relaxed in r²SCAN+rVV10 by our DFT code, boron has only two neighbours within 2 Å at 1 of 12 sites. The learned potential's fast quench often leaves such atoms, which a real glass needn't have. In r²SCAN+rVV10, cells with them typically have a harmonic mode at 1,800 to 2,100 cm⁻¹, which cells without them lack."]}, "run_times": ["r²SCAN+rVV10 relaxation, perturbation theory with a field and Allen–Feldman sums in our DFT code (99 atoms): 423 s on 16 vCPUs (AMD EPYC)."]}